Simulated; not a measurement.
{"formula": "La2Ni4ZnGe3", "space_group": "P-4m2", "property": "Bader charges", "method": {"name": "r²SCAN, with Bader's analysis of the density", "program": "our DFT code", "known_error": "In our tests on over 100 crystals, our DFT code's and VASP's mean charges of an element differed by 0.01 e in the median, and by about 0.3 e at most, in perchlorates, where our DFT code's match a calculation with all the electrons."}, "notes": ["Sites are numbered by element in the order of the structure's list, and are given only where an element's atoms differ by 0.05 e or more.", "A Bader charge is not an oxidation state: in a salt it's usually smaller, and in an alloy it also counts how the atoms share the space.", "Our own script averages the atoms' charges, and gives any maximum of the density on a bond between two like atoms of a non-metal or metalloid to those atoms.", "Electrons between the atoms, as in an electride, count as an atom's unless the density has a maximum there."], "structure": {"cell": {"a": 4.198, "c": 9.665}, "sites": [["La", "2g", 0, 0.5, 0.2477], ["Ni", "1a", 0, 0, 0], ["Ni", "1b", 0.5, 0.5, 0], ["Ni", "2g", 0, 0.5, 0.6258], ["Zn", "1c", 0.5, 0.5, 0.5], ["Ge", "1d", 0, 0, 0.5], ["Ge", "2g", 0, 0.5, 0.876]], "relaxed_in": "r²SCAN", "starting_structure": "a calculated one from the Alexandria database"}, "values": {"mean_charges_e": {"La": 1.53, "Ni": -0.44, "Zn": 0.04, "Ge": -0.45}, "charges_of_unlike_sites_e": {"Ni1": -0.32, "Ni2": -0.33, "Ni3": -0.55}, "mean_basin_volumes_Å3": {"La": 20.6, "Ni": 14.9, "Zn": 14.4, "Ge": 18.3}}, "ground_state": {"method": "r²SCAN", "program": "our DFT code", "energy_above_hull_meV_per_atom": 0, "magnetic_order": "none"}, "run_times": {"this_property": ["Our DFT code, r²SCAN single point with Bader charges (10 atoms, 576 k-points): 58 s on 4 vCPUs (AMD EPYC)."]}}